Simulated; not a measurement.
{"material": "amorphous Hf₅₈Zr₂₈La₁₄ oxynitride with 44% N", "family": "amorphous high-κ oxides", "design": {"base": "Hf", "second": "La", "second_percent": 14, "third": "Zr", "third_percent": 28, "fourth": null, "fourth_percent": 0, "nitrogen": 44}, "nominal_atomic_percent": {"Hf": 22.46, "La": 5.42, "N": 26.96, "O": 34.31, "Zr": 10.84}, "method": "One cell of this glass, which learned potentials quenched from the melt and DFT then relaxed. One cell's values scatter about the glass's. Springs kept the hot anions from pairing. So fast a quench leaves more disorder than a real glass has, and the composition may really crystallise or unmix. VASP then calculated the cells in r²SCAN+rVV10 at one k-point, without spin. A cell counts as relaxed if no force is over 0.15 eV/Å. A learned potential proposes how the ions follow a strain or a field, and directions in which it slides are pinned. That can leave one cell's modulus a fifth too high. The moduli are Voigt's averages, an upper bound. Neighbours are counted within 1.32 times the cation's usual distance to its three nearest anions, and their means are over the cations. The mean bond length averages each kind of bond's median. The formation energy is from the elements' crystals and molecules, whose runs had their own cutoff and k-meshes, with no correction. The electrons' responses are plain r²SCAN's. The spectrum is of independent electrons on a finer mesh, with the empty bands raised by HSE06's shift. Tauc's line is fitted where α is 30,000 to 200,000 per cm, and no gap is given where it ends well below the cells' lowest transitions. The index is at 633 nm, from ε∞ in a finite field, with that spectrum's dispersion.", "check_against_measurements": {"summary": "Against measurements on dense films and bulk glasses of oxides and oxynitrides, this method's mean error, and its root-mean-square error in a change, were: density 1% low and 5% (45 cases); Young's modulus 18% low and 21% (29 cases); index 1% high and 3% (34 cases); dielectric constant κ 3% low and 37% (76 cases); Tauc gap 13% low and 23% (31 cases, and 1 with no value). Over amorphous materials of all sorts, they were 1% high and 2% for 50 bond lengths, and 1% high and 13% for 53 coordination numbers. No formation energy or thermal conductivity was compared.", "properties": {"density": {"bar": "met", "least_change_taken_as_resolved": "12%"}, "Young's modulus": {"bar": "missed, with an error in a change of 21% (23% among films), against a bar of 11% and 64% for predicting no change", "least_change_taken_as_resolved": "26%"}, "refractive index": {"bar": "missed, with an error in a change of 4.1% among films, against a bar of 3.5% and 19% for predicting no change", "least_change_taken_as_resolved": "7%"}, "dielectric constant κ": {"bar": "missed, with an error in a change of 37% (45% among films), against a bar of 15% and 90% for predicting no change", "least_change_taken_as_resolved": "57%"}, "Tauc gap": {"bar": "missed, with an error in a change of 23%, against a bar of 9% and 39% for predicting no change", "least_change_taken_as_resolved": "26%"}, "mean bond length": {"bar": "missed, with an error in a change of 2.7% among films, against a bar of 2% and 22% for predicting no change", "least_change_taken_as_resolved": "4%"}, "mean coordination number": {"bar": "missed, with an error in a change of 13% (15% among films), against a bar of 10% and 69% for predicting no change", "least_change_taken_as_resolved": "17%"}}}, "atoms_in_the_cell": {"Hf": 23, "La": 6, "N": 28, "O": 35, "Zr": 11}, "density_g_per_cm3": 7.912, "youngs_modulus_gpa": 110.368, "mean_coordination": 5.85, "mean_bond_length_angstrom": 2.196, "formation_energy_ev_per_atom": -2.758, "bulk_modulus_gpa": 93.73, "shear_modulus_gpa": 42.327, "failures": [], "structure_from_the_learned_potential": {"cubic_cell_side_angstrom": 11.352, "positions_angstrom": {"Hf": [[0.597, 1.106, 7.798], [4.094, 4.523, 0.243], [10.535, 7.409, 2.859], [7.998, 6.326, 8.209], [4.771, 6.907, 9.38], [7.219, 4.129, 10.405], [6.827, 4.172, 3.255], [2.063, 6.694, 1.317], [4.671, 0.029, 3.135], [4.504, 2.452, 5.277], [1.689, 5.373, 4.703], [8.795, 3.43, 7.297], [2.441, 2.103, 10.051], [10.295, 2.514, 10.818], [1.915, 10.2, 5.518], [3.832, 8.876, 0.016], [5.126, 5.658, 5.596], [8.155, 1.55, 1.446], [2.753, 7.52, 6.967], [3.426, 10.752, 8.312], [10.95, 7.007, 6.949], [7.792, 1.305, 5.195], [7.727, 9.687, 3.25]], "La": [[8.063, 9.685, 11.053], [1.685, 2.598, 2.213], [9.887, 9.803, 5.925], [6.435, 6.86, 1.418], [0.471, 9.368, 9.466], [6.518, 9.456, 7.155]], "N": [[8.47, 7.952, 2.44], [10.21, 1.908, 2.1], [5.947, 3.795, 5.044], [1.428, 2.99, 8.294], [7.727, 8.878, 5.066], [1.599, 0.233, 9.263], [8.615, 5.167, 3.446], [9.767, 5.243, 7.341], [4.338, 2.671, 7.308], [3.489, 7.996, 2.062], [3.12, 10.084, 3.854], [10.045, 2.491, 8.656], [3.622, 8.821, 9.216], [5.919, 6.553, 3.84], [10.514, 10.955, 8.012], [7.332, 4.361, 8.45], [0.125, 6.784, 9.035], [0.939, 8.683, 6.651], [3.558, 2.491, 0.538], [1.302, 5.65, 6.752], [9.369, 2.571, 5.508], [6.342, 2.275, 10.476], [4.139, 0.748, 9.72], [3.381, 6.878, 5.134], [7.739, 2.383, 3.22], [3.538, 6.673, 11.143], [4.169, 6.044, 7.653], [0.515, 3.969, 3.852]], "O": [[1.716, 8.851, 0.319], [8.787, 10.86, 1.7], [10.782, 4.517, 10.438], [10.015, 8.618, 10.693], [10.183, 7.273, 4.885], [3.578, 1.706, 3.573], [6.923, 6.359, 6.389], [9.178, 0.772, 10.696], [7.384, 10.627, 9.154], [0.859, 2.311, 11.276], [3.29, 4.192, 5.374], [5.729, 5.475, 10.568], [1.103, 0.241, 1.98], [3.359, 4.037, 9.724], [5.844, 8.649, 0.093], [11.243, 9.246, 2.585], [8.37, 6.147, 10.331], [8.141, 11.09, 6.625], [11.301, 6.577, 1.116], [1.186, 6.842, 3.322], [5.805, 4.483, 1.52], [5.187, 11.306, 7.487], [9.179, 7.944, 7.505], [6.542, 7.667, 8.795], [8.89, 11.233, 4.158], [5.742, 0.779, 4.766], [5.746, 9.583, 3.142], [2.676, 4.851, 1.713], [6.22, 0.568, 1.747], [3.773, 10.716, 1.187], [3.641, 9.336, 6.503], [8.628, 3.315, 0.352], [2.231, 0.395, 6.684], [7.393, 1.864, 7.322], [0.26, 10.996, 4.645]], "Zr": [[5.647, 1.709, 8.481], [7.959, 6.889, 4.656], [10.571, 0.026, 2.804], [1.913, 9.826, 2.142], [8.833, 0.556, 8.524], [3.045, 4.2, 7.634], [4.96, 1.153, 0.165], [0.04, 4.562, 8.508], [9.86, 3.439, 3.691], [4.285, 8.199, 3.834], [10.32, 6.577, 10.689]]}}, "structure_relaxed_by_dft": {"cubic_cell_side_angstrom": 11.31, "positions_angstrom": {"Hf": [[0.628, 1.179, 7.782], [4.114, 4.501, 0.302], [10.352, 7.141, 2.876], [7.952, 6.366, 8.186], [4.751, 6.982, 9.448], [7.211, 4.164, 10.402], [6.872, 4.22, 3.241], [2.016, 6.56, 1.3], [4.573, 11.247, 3.117], [4.529, 2.375, 5.3], [1.756, 5.357, 4.679], [8.782, 3.47, 7.23], [2.501, 2.086, 10.066], [10.321, 2.525, 10.861], [1.926, 10.168, 5.544], [3.675, 8.911, 0.089], [5.13, 5.56, 5.624], [8.051, 1.564, 1.312], [2.75, 7.48, 6.999], [3.402, 10.729, 8.303], [10.895, 7.005, 6.888], [7.768, 1.348, 5.114], [7.629, 9.754, 3.151]], "La": [[7.929, 9.606, 10.873], [1.722, 2.481, 2.244], [9.858, 9.799, 5.831], [6.42, 6.875, 1.405], [0.447, 9.341, 9.41], [6.463, 9.479, 7.073]], "N": [[8.325, 7.965, 2.453], [10.222, 1.911, 1.937], [6.0, 3.706, 5.019], [1.488, 3.034, 8.313], [7.612, 8.931, 5.002], [1.626, 0.275, 9.235], [8.722, 5.281, 3.332], [9.725, 5.282, 7.332], [4.434, 2.686, 7.336], [3.408, 7.931, 2.035], [3.098, 9.938, 3.868], [10.081, 2.511, 8.544], [3.478, 8.798, 9.222], [5.909, 6.415, 3.839], [10.529, 10.961, 7.916], [7.321, 4.37, 8.444], [0.148, 6.771, 9.015], [0.943, 8.682, 6.699], [3.597, 2.459, 0.608], [1.308, 5.67, 6.704], [9.326, 2.64, 5.402], [6.433, 2.228, 10.571], [4.18, 0.696, 9.739], [3.41, 6.809, 5.165], [7.743, 2.414, 3.112], [3.404, 6.562, 11.092], [4.186, 6.069, 7.704], [0.532, 3.988, 3.798]], "O": [[1.593, 8.792, 0.382], [8.725, 10.825, 1.567], [10.742, 4.504, 10.39], [9.915, 8.603, 10.634], [10.076, 7.289, 4.923], [3.502, 1.59, 3.662], [6.875, 6.388, 6.388], [9.206, 0.811, 10.593], [7.265, 10.781, 9.1], [0.94, 2.356, 11.275], [3.328, 4.128, 5.373], [5.699, 5.5, 10.566], [1.089, 0.055, 1.916], [3.453, 3.96, 9.741], [5.678, 8.512, 11.277], [10.946, 9.093, 2.578], [8.307, 6.16, 10.329], [8.136, 11.092, 6.562], [11.213, 6.443, 1.133], [1.145, 6.921, 3.343], [5.858, 4.466, 1.512], [5.134, 0.016, 7.421], [9.146, 7.977, 7.508], [6.537, 7.748, 8.777], [8.877, 11.231, 4.069], [5.766, 0.722, 4.681], [5.674, 9.442, 3.047], [2.721, 4.79, 1.828], [6.264, 0.436, 1.781], [3.818, 10.68, 1.195], [3.653, 9.298, 6.519], [8.644, 3.372, 0.341], [2.234, 0.45, 6.652], [7.4, 1.896, 7.264], [0.337, 10.83, 4.489]], "Zr": [[5.721, 1.662, 8.517], [7.864, 6.968, 4.643], [10.477, 11.302, 2.648], [1.654, 9.529, 2.325], [8.857, 0.619, 8.449], [3.126, 4.175, 7.685], [4.985, 1.098, 0.231], [0.065, 4.581, 8.469], [9.868, 3.451, 3.58], [4.245, 8.098, 3.81], [10.275, 6.564, 10.653]]}}, "run_times": ["melt and quench on the learned potential PET-MAD-S 1.6 (with VASP's single points, to correct its pressure), 6 runs (101 to 103 atoms): 7,022 to 10,870 s each on 4 vCPUs (AMD EPYC).", "r²SCAN+rVV10 relaxation in VASP, 6 runs (101 to 103 atoms): 782 to 4,512 s each on 16 vCPUs (AMD EPYC).", "r²SCAN response to a field in VASP, 4 runs (101 to 103 atoms): 3,654 to 5,945 s each on 16 vCPUs (AMD EPYC).", "r²SCAN+rVV10 force constants in VASP, 4 runs (101 to 103 atoms): 813 to 1,852 s each on 16 vCPUs (AMD EPYC, Intel Xeon).", "r²SCAN+rVV10 elastic constants in VASP, 6 runs (101 to 103 atoms): 1,206 to 2,744 s each on 16 vCPUs (AMD EPYC, Intel Xeon).", "HSE06 levels in VASP, 4 runs (101 to 103 atoms): 379 to 656 s each on 16 vCPUs (AMD EPYC).", "r²SCAN optical spectrum in VASP, 4 runs (101 to 103 atoms): 1,246 to 1,779 s each on 16 vCPUs (AMD EPYC).", "r²SCAN response to a field in VASP (again, by damped steps, as the Born charges had missed their sum rule) (101 atoms): 3,484 s on 16 vCPUs (Intel Xeon)."]}